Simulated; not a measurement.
{"formula": "In4Te3Se", "space_group": "P2/c", "property": "surface energy and work function", "of": {"face": "(1 2 1)", "termination": "In4Te3Se, with In4Te3Se at 3.05 Å beneath it as cut"}, "method": {"name": "r²SCAN+rVV10 on a slab", "program": "dft", "known_error": "In our r²SCAN tests, work functions were 0.2 eV too low on average and up to 0.7 (37 faces of 16 crystals), and five elements' mean surface energies within 21% of measurement; compounds' are untested."}, "notes": ["The surface stress is rough: in our test on one face of a metal, it went from 0.8 to 1.9 N/m with the mesh and the thickness.", "The cut breaks 8.0 In–Te (3.03 to 3.13 Å) and 2.7 In–Se (2.97 to 2.98 Å) bonds per nm², for the two new faces together.", "The slab is bare and stoichiometric. A learned potential (PET-OMat) chose its cut and starting positions, from which r²SCAN+rVV10 relaxed it, with its middle held. A reconstruction may have been missed, and no other thickness was tried.", "The values leave out spin–orbit coupling."], "caution": "Some of these results are doubtful; see the notes after them.", "values": {"surface_energy_J_per_m2": 0.39, "work_function_eV": 4.5, "tensile_surface_stress_averaged_over_directions_N_per_m": 1.4, "outer_atoms_move_out_from_slab_middle_A": {"In": {"least": -0.15, "greatest": 0.0}, "Te": {"least": 0.14, "greatest": 0.24}, "Se": -0.04}}, "structure": {"cell": {"a": 7.467, "b": 8.645, "c": 7.48, "beta": 109.75}, "sites": [["In", "4g", 0.2539, 0.1325, 0.0078], ["In", "4g", 0.2627, 0.3811, 0.497], ["Te", "2e", 0, 0.1256, 0.25], ["Te", "2e", 0, 0.6235, 0.25], ["Te", "2f", 0.5, 0.8735, 0.25], ["Se", "2f", 0.5, 0.3775, 0.25]], "relaxed_in": "r²SCAN+rVV10", "starting_structure": "a calculated one from the Alexandria database", "slab": {"atoms": 64, "thickness_A": 12.2, "surface_cell": {"a": 12.19, "b": 12.23, "gamma": 89.9}}}, "ground_state": {"method": "r²SCAN+rVV10", "program": "dft", "energy_above_hull_meV_per_atom": 68, "magnetic_order": "none"}, "notes_on_the_results": {"notes": ["The atoms of so soft a crystal can stay where the learned potential left them, with forces under the limit, so the outer atoms' moves are unsure."]}, "run_times": {"this_property": ["The learned potential PET-OMat, first guess at the structure, which DFT may not use (16 atoms): 8 s on 4 vCPUs (AMD EPYC).", "The learned potential PET-OMat, screening and relaxations of candidate slabs, 3 runs (at most 112 atoms): from 46 s (1 face) to 4.3 min (16 faces) on 16 vCPUs, summing to 6.2 min.", "r²SCAN+rVV10 relaxation in a fixed cell, 2 runs (cell with vacuum, 5 steps): 5 s (32 atoms, 25 k-points) and 6 s (64 atoms, 9 k-points) on one H100 GPU.", "r²SCAN+rVV10 single point (32 atoms, 49 k-points, cell with vacuum): 4 s on one H100 GPU.", "r²SCAN+rVV10 single point, 2 runs: 32 s (16 atoms, 539 k-points) and 1.9 min (64 atoms, 25 k-points, cell with vacuum) on 16 vCPUs (AMD EPYC).", "r²SCAN+rVV10 single point (16 atoms, 550 k-points): 4.6 min on 4 vCPUs (Intel Xeon 6975P-C).", "r²SCAN+rVV10 relaxation in a fixed cell, 2 runs (32 atoms, 25 k-points, cell with vacuum): 55 s (6 steps) and 72 s (8 steps) on 16 vCPUs (AMD EPYC).", "r²SCAN+rVV10 single point, 3 runs: from 43 s (16 atoms, 8×8×8 k-mesh) to 71 s (32 atoms, 64 k-points, cell with vacuum) on 16 vCPUs (AMD EPYC), summing to 2.9 min.", "Together these used 4.0 vCPU-hours and 15 s of an H100.", "These runs were for 4 cuts of its faces together."]}}